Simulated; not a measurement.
{"material": "amorphous SiO₂/largely crystalline HfO₂ with an oxide layer of 50% Bi and 50% Sc, at 3.6×10¹⁴ cations/cm²", "family": "thinner and thicker dipole layers between amorphous silica and largely crystalline hafnia", "design": {"dopant": "Sc", "codopant": "Bi", "share": 50, "cations": 4}, "added_cations_1e14_per_cm2": {"Bi": 1.81, "Sc": 1.81}, "method": "Learned potentials made this structure. NEP89 quenched the two films, and PET-MAD relaxed them, and then, with every mass set to 25 u, melted the middle of the stack at 5000 K, held it at 3200 K for 4.5 ps, cooled it to 1400 K in 9 ps and then to 100 K, and relaxed it. r²SCAN at 500 eV (PAW, Γ point, dipole correction) then relaxed it for up to 12 steps, towards 0.12 eV/Å. Atoms tagged 0 stayed where the potentials put them, and those tagged 2 moved as one body. The undoped stacks' and crystalline oxides' values were calculated beforehand in the DFT code, with the same PAW files. A threshold shift is the vacuum step of a blank, which is the same stack with a layer of HfO₂, less this stack's. The blank's layer has as many cations as this one. What HSE06 adds to the blank is taken from a blank with eight. No cell was tested for whether bonds still join the silica to the hafnia.", "check_against_measurements": "At this dose the method failed its check. With La, Al and Y, mean shifts from the blank were 0.165 V off, where predicting no shift gives 0.166, though the three came out in the measured order. From the stack with no layer, which wasn't the check's zero, they were 0.05 V off. The measured values were interpolated or scaled from other doses, and the other elements and quantities are unchecked at this one. No measured shift was compared for Bi. Measured with Sc alone, in other stacks: −0.05 V for a whole film of its oxide, with fixed charge taken out (Adachi et al., ECS Transactions 11(4), 157, 2007).", "limits": "There is no silicon channel, gate metal or fixed charge, and the layer was put at the interface by hand. The potentials have no explicit long-range electrostatics. PET-MAD's energies favour large dipoles more than r²SCAN's do, so it probably exaggerates differences between layers. The slab's free faces can set its gap. The melt's height is fixed by an assumed volume for each oxide, which the added thickness mostly repeats.", "note": "This is one small glass. Its step scatters from glass to glass by 0.6 to 1.2 V, depending on the layer, so only the mean of many is a prediction. A state's shares are as the DFT code divides it among the atoms, and another division would give other shares.", "zero_of_the_shifts": "The blank only adds HfO₂ to HfO₂, which should shift nothing, yet its vacuum step lies 0.21 ± 0.05 V from that of the stack with no layer, for an unknown cause. So the zero of these shifts is unsure by about that much, and those from the blank were mostly more negative than the measured ones.", "threshold_shift_of_all_cells_V": {"mean": -0.332, "standard_error": 0.062, "cells": 126, "mean_from_the_stack_with_no_layer": -0.119}, "r2SCAN": {"vacuum_step_hafnia_less_silica_eV": 0.781, "slab_gap_eV": 2.079, "highest_filled_state_shares": {"Si": 0.0, "O": 0.95, "Hf": 0.05, "Bi": 0.0, "Sc": 0.0}, "lowest_empty_state_shares": {"Si": 0.02, "O": 0.41, "Hf": 0.01, "Bi": 0.55, "Sc": 0.0}, "threshold_shift_V": -1.28, "largest_force_left_eV_per_angstrom": 0.051, "dopants": {"Bi": {"effective_coordination_number": 3.54, "oxygen_bond_angstrom": 2.23, "share_of_its_oxygens_on_Si": 0.62, "share_of_its_oxygens_on_Hf": 0.62}, "Sc": {"effective_coordination_number": 4.88, "oxygen_bond_angstrom": 2.085, "share_of_its_oxygens_on_Si": 0.4, "share_of_its_oxygens_on_Hf": 1.0}}, "Si_O_Si_bridges": 40, "oxygens_on_one_Si": 16, "O_O_bonds": 0}, "structure_from_the_learned_potentials": {"cell_angstrom": [10.5, 10.5, 29.0], "elements": "Si O O Si Si Si Si O O Si Si O Si O O O O O O Si O O Si O O O O Si O Si O Si O O O O O O Si O O O Si O Si O Si Si O Si O Si Si O O Si O O O O O O O Si O Si O O O O O O O O O O Hf O O O O O O Hf Hf O Hf Hf Hf Hf O Hf O O Hf Hf Hf O O O O O O Hf Hf O O O O O O O Hf O O Hf O O O O O Hf O Hf O O O O O O O Hf O Hf O Hf Hf O O O Hf O Hf Hf Bi Sc O Bi Sc O O O O O", "tags": "1110011111001010100011011001101010001010101110000111001010011011011101011112112112111111121112112111212211211121221112212111221212211211211122111111111111", "positions_angstrom": [[4.821, 9.386, 14.116], [4.083, 5.148, 15.164], [5.676, 7.449, 11.592], [3.596, 3.694, 6.691], [5.059, 10.08, 8.511], [9.045, 5.075, 10.796], [8.212, 5.977, 16.374], [9.872, 0.104, 12.306], [4.125, 8.311, 15.126], [1.994, 7.169, 11.624], [6.963, 6.134, 8.278], [6.933, 4.547, 8.569], [0.402, 9.966, 11.222], [4.485, 0.013, 5.301], [8.548, 1.23, 14.201], [4.47, 0.942, 7.815], [1.751, 0.382, 11.342], [0.477, 1.61, 7.958], [4.698, 9.013, 7.363], [1.615, 8.083, 7.15], [4.641, 7.333, 17.603], [9.811, 5.698, 9.479], [4.222, 6.594, 6.644], [1.654, 5.804, 10.842], [8.082, 3.781, 10.674], [10.227, 4.294, 7.3], [6.672, 10.283, 8.678], [4.497, 8.572, 11.205], [3.778, 1.632, 12.464], [5.058, 1.201, 6.298], [0.991, 0.081, 14.58], [3.952, 9.093, 5.9], [10.173, 10.312, 9.809], [4.401, 7.62, 5.363], [2.312, 8.982, 5.941], [0.42, 6.954, 7.078], [1.736, 4.987, 16.319], [8.428, 6.353, 7.576], [4.319, 3.238, 9.721], [5.656, 6.439, 7.386], [0.864, 8.383, 11.556], [4.059, 3.789, 8.239], [2.648, 1.712, 11.354], [3.326, 1.97, 9.932], [7.206, 3.242, 9.451], [4.502, 2.638, 5.847], [7.608, 0.792, 7.779], [0.862, 3.185, 7.775], [8.03, 2.126, 8.65], [7.256, 7.448, 11.045], [3.235, 7.712, 10.752], [1.179, 4.266, 10.764], [9.959, 5.845, 7.817], [2.048, 3.235, 6.675], [7.902, 8.816, 11.504], [10.395, 0.1, 8.212], [6.986, 7.195, 9.483], [1.39, 3.783, 9.202], [3.802, 5.15, 6.043], [4.672, 9.639, 10.016], [4.202, 9.274, 12.619], [8.996, 0.065, 7.35], [4.708, 0.47, 14.516], [5.158, 1.482, 13.279], [0.916, 9.347, 7.951], [0.181, 9.211, 15.017], [5.806, 2.623, 9.919], [8.157, 6.194, 11.574], [6.688, 1.162, 6.463], [4.12, 4.384, 10.87], [2.917, 7.122, 7.559], [10.264, 4.387, 11.592], [3.822, 5.087, 18.754], [1.374, 3.726, 19.184], [3.62, 7.69, 20.176], [6.82, 0.335, 23.699], [2.586, 6.867, 15.386], [2.673, 6.572, 13.05], [8.75, 6.111, 22.059], [10.305, 2.007, 16.3], [1.147, 0.917, 19.365], [10.014, 4.071, 21.318], [7.503, 9.8, 16.923], [7.932, 10.022, 13.102], [3.546, 4.118, 16.971], [0.158, 5.825, 18.615], [4.252, 1.146, 17.9], [5.702, 6.057, 18.818], [0.232, 2.441, 20.404], [5.348, 5.911, 22.569], [6.729, 8.306, 19.629], [5.663, 2.431, 20.724], [10.476, 9.579, 16.65], [3.66, 9.503, 22.527], [7.115, 10.101, 18.96], [10.435, 6.023, 20.75], [7.686, 7.689, 21.353], [6.583, 4.163, 19.571], [1.982, 7.544, 17.139], [6.393, 0.745, 12.564], [6.732, 4.913, 23.543], [9.495, 6.934, 16.263], [0.452, 7.612, 21.823], [5.58, 9.954, 22.509], [3.301, 8.66, 18.488], [3.689, 10.446, 19.635], [7.494, 2.778, 21.609], [6.194, 6.245, 20.802], [8.78, 4.633, 17.163], [5.19, 9.812, 17.754], [2.072, 2.574, 21.444], [6.366, 1.616, 18.714], [2.824, 0.646, 21.272], [6.146, 7.982, 22.679], [9.065, 10.231, 19.096], [10.492, 7.715, 17.913], [4.679, 2.522, 16.394], [6.465, 0.367, 20.892], [4.706, 4.198, 21.546], [9.362, 7.622, 19.795], [3.594, 6.643, 23.071], [2.977, 4.165, 20.448], [5.852, 4.557, 17.24], [1.111, 0.771, 17.414], [8.629, 9.369, 21.97], [9.973, 0.903, 21.414], [2.81, 10.35, 17.153], [8.985, 2.498, 23.648], [5.522, 3.043, 13.66], [1.921, 5.737, 21.036], [4.54, 1.389, 22.095], [0.326, 4.069, 17.54], [1.193, 8.776, 19.129], [8.262, 1.027, 22.53], [2.282, 2.47, 17.199], [10.298, 9.452, 20.638], [8.386, 4.154, 22.744], [9.459, 2.792, 18.791], [4.043, 2.53, 19.433], [7.422, 2.39, 16.308], [2.544, 7.77, 21.827], [1.539, 9.701, 21.575], [7.582, 3.233, 18.216], [6.221, 3.716, 15.468], [0.036, 1.763, 13.845], [6.04, 8.421, 16.512], [9.156, 9.192, 14.5], [4.534, 5.256, 12.766], [8.607, 0.69, 16.126], [7.419, 5.332, 15.089], [1.795, 3.068, 11.707], [6.41, 9.016, 14.299], [1.092, 7.94, 14.647], [7.142, 6.804, 17.319]]}, "structure_after_r2SCAN": {"cell_angstrom": [10.5, 10.5, 29.0], "elements": "Si O O Si Si Si Si O O Si Si O Si O O O O O O Si O O Si O O O O Si O Si O Si O O O O O O Si O O O Si O Si O Si Si O Si O Si Si O O Si O O O O O O O Si O Si O O O O O O O O O O Hf O O O O O O Hf Hf O Hf Hf Hf Hf O Hf O O Hf Hf Hf O O O O O O Hf Hf O O O O O O O Hf O O Hf O O O O O Hf O Hf O O O O O O O Hf O Hf O Hf Hf O O O Hf O Hf Hf Bi Sc O Bi Sc O O O O O", "tags": "1110011111001010100011011001101010001010101110000111001010011011011101011112112112111111121112112111212211211121221112212111221212211211211122111111111111", "positions_angstrom": [[4.883, 9.541, 14.126], [4.14, 5.287, 15.168], [5.655, 7.458, 11.582], [3.596, 3.694, 6.691], [5.059, 10.08, 8.511], [9.048, 5.102, 10.8], [8.224, 6.238, 16.385], [9.836, 0.136, 12.244], [4.168, 8.515, 15.168], [1.953, 7.202, 11.646], [6.963, 6.134, 8.278], [6.933, 4.547, 8.569], [0.383, 9.986, 11.219], [4.485, 0.013, 5.301], [8.481, 1.491, 14.053], [4.47, 0.942, 7.815], [1.772, 0.347, 11.291], [0.477, 1.61, 7.958], [4.698, 9.013, 7.363], [1.615, 8.083, 7.15], [4.689, 7.646, 17.689], [9.821, 5.709, 9.475], [4.222, 6.594, 6.644], [1.681, 5.809, 10.865], [8.096, 3.796, 10.664], [10.227, 4.294, 7.3], [6.672, 10.283, 8.678], [4.492, 8.605, 11.231], [3.773, 1.696, 12.441], [5.058, 1.201, 6.298], [1.027, 0.294, 14.38], [3.952, 9.093, 5.9], [10.163, 10.316, 9.789], [4.401, 7.62, 5.363], [2.312, 8.982, 5.941], [0.42, 6.954, 7.078], [1.781, 5.419, 16.342], [8.428, 6.353, 7.576], [4.302, 3.246, 9.736], [5.656, 6.439, 7.386], [0.803, 8.385, 11.53], [4.059, 3.789, 8.239], [2.634, 1.697, 11.339], [3.315, 1.968, 9.917], [7.204, 3.244, 9.457], [4.502, 2.638, 5.847], [7.608, 0.792, 7.779], [0.862, 3.185, 7.775], [8.03, 2.126, 8.65], [7.237, 7.474, 11.052], [3.207, 7.766, 10.805], [1.182, 4.274, 10.766], [9.959, 5.845, 7.817], [2.048, 3.235, 6.675], [7.843, 8.855, 11.515], [10.395, 0.1, 8.212], [6.98, 7.192, 9.485], [1.39, 3.783, 9.202], [3.802, 5.15, 6.043], [4.664, 9.638, 10.006], [4.268, 9.345, 12.634], [8.996, 0.065, 7.35], [4.751, 0.626, 14.507], [5.161, 1.62, 13.253], [0.916, 9.347, 7.951], [0.212, 9.514, 14.987], [5.799, 2.637, 9.913], [8.156, 6.223, 11.567], [6.688, 1.162, 6.463], [4.085, 4.382, 10.877], [2.917, 7.122, 7.559], [10.27, 4.429, 11.6], [3.866, 5.38, 18.776], [1.405, 4.181, 19.296], [3.594, 8.065, 20.185], [6.877, 0.722, 23.739], [2.544, 7.168, 15.428], [2.6, 6.658, 13.096], [8.807, 6.498, 22.099], [10.194, 2.035, 16.176], [1.318, 1.349, 19.507], [10.071, 4.458, 21.358], [7.561, 9.982, 17.003], [7.959, 10.203, 13.021], [3.499, 4.381, 17.006], [0.206, 6.241, 18.649], [4.345, 1.419, 18.014], [5.738, 6.276, 18.844], [0.299, 2.838, 20.465], [5.404, 6.298, 22.609], [6.835, 8.74, 19.697], [5.723, 2.809, 20.774], [10.573, 9.864, 16.615], [3.717, 9.89, 22.567], [7.238, 10.468, 18.986], [10.495, 6.406, 20.795], [7.743, 8.076, 21.393], [6.748, 4.491, 19.561], [2.013, 7.94, 17.153], [6.384, 0.89, 12.506], [6.789, 5.3, 23.583], [9.465, 7.257, 16.308], [0.509, 7.999, 21.863], [5.637, 10.341, 22.549], [3.328, 9.014, 18.503], [3.774, 10.757, 19.706], [7.551, 3.165, 21.649], [6.232, 6.621, 20.804], [8.851, 4.902, 17.136], [5.232, 10.127, 17.772], [2.129, 2.961, 21.484], [6.433, 1.943, 18.754], [2.881, 1.033, 21.311], [6.202, 8.369, 22.719], [9.221, 10.636, 19.035], [10.477, 8.124, 17.936], [4.545, 2.758, 16.451], [6.522, 0.754, 20.932], [4.763, 4.585, 21.586], [9.424, 8.023, 19.843], [3.65, 7.03, 23.111], [3.022, 4.546, 20.515], [5.87, 4.746, 17.275], [1.004, 1.075, 17.59], [8.685, 9.756, 22.01], [10.029, 1.29, 21.454], [2.771, 10.827, 17.266], [9.041, 2.885, 23.688], [5.472, 3.185, 13.672], [1.977, 6.124, 21.076], [4.597, 1.776, 22.135], [0.394, 4.488, 17.63], [1.192, 9.261, 19.082], [8.319, 1.414, 22.57], [1.94, 2.971, 17.189], [10.365, 9.841, 20.706], [8.443, 4.541, 22.784], [9.6, 3.084, 18.739], [4.085, 2.866, 19.485], [7.39, 2.615, 16.294], [2.6, 8.157, 21.867], [1.595, 10.088, 21.615], [7.669, 3.502, 18.177], [6.163, 3.948, 15.488], [0.012, 2.057, 13.974], [6.068, 8.66, 16.58], [9.135, 9.56, 14.59], [4.45, 5.315, 12.808], [8.53, 0.842, 15.977], [7.401, 5.559, 15.132], [1.748, 3.039, 11.683], [6.472, 9.204, 14.318], [1.061, 8.189, 14.642], [7.149, 7.008, 17.375]]}, "run_times": ["melt and quench of 2 cells with the learned potential PET-MAD, 64 runs (154 atoms): 2,175 to 4,203 s each on 4 vCPUs (AMD EPYC, Intel Xeon).", "r²SCAN relaxation, 128 runs (154 atoms): 75 to 1,168 s each on 16 vCPUs (AMD EPYC, Intel Xeon).", "HSE06 single point, 4 runs (154 atoms): 345 to 671 s each on 16 vCPUs (AMD EPYC, Intel Xeon)."]}